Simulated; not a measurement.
{"formula": "HfZr2TiO", "space_group": "P4/mmm", "property": "relaxed structure and formation energy", "method": {"name": "r²SCAN", "program": "dft", "known_error": "On compounds other than oxides and halides in our tests, it missed measured formation enthalpies by 0.06 eV per atom and volumes by 1.6% on average. Its competing phases and elements may have used any of our builds. Put on one zero, their energies agreed within 0.13 meV per atom in nine of ten, but about one magnetic run in fifty ended in another state."}, "notes": ["A learned potential took the relaxation's first steps, and DFT finished it. No distortion of lower symmetry was looked for, except any that an order of spins or orbitals brings, so the crystal may be unstable against one.", "The values with spin–orbit coupling rest on a further run, with no atom moved and the spins started along c. All the others leave it out.", "The hull is built from a list of measured and predicted phases of these elements, in the same method. Most of those were relaxed by a learned potential and then loosely by DFT, which in a few left the potential's cell as it was.", "In our tests the cohesive energies of 22 transition metals missed by 0.4 eV per atom on average, and a compound carries its elements' errors in proportion.", "The states at the Fermi level are averaged over about 0.1 eV.", "Our list of phases has no other structure of this formula, so none was compared."], "caution": "Some of these results are doubtful; see the notes after them.", "values": {"formation_energy_eV_per_atom": -1.159, "energy_above_hull_meV_per_atom": 76, "cohesive_energy_eV_per_atom": 6.21, "band_gap_eV": 0.0, "states_at_fermi_level_per_eV_per_atom": 0.94, "unenhanced_sommerfeld_coefficient_mJ_per_K2_per_mol_of_atoms": 2.22, "density_g_per_cm3": 8.12, "volume_Å3_per_atom": 17.37, "magnetic_order": "ferromagnetic", "kind_of_order_is_decided_in_this_method": false, "formation_energy_with_spin_orbit_eV_per_atom": -1.162, "band_gap_with_spin_orbit_eV": 0.0, "dimensions_of_bonding": 3, "is_polar": false, "nearest_neighbours_Å": {"Ti–O": 2.06, "Zr–O": 2.3, "Hf–Zr": 3.08}, "neighbours": {"Hf": "8 Zr at 3.08 Å and 4 Ti at 3.25 Å [cuboctahedron]", "Zr": "2 O at 2.30 Å (180° apart), 4 Hf at 3.08 Å, 4 Ti at 3.08 Å and 4 Zr at 3.25 Å", "Ti": "2 O at 2.06 Å (180° apart), 8 Zr at 3.08 Å and 4 Hf at 3.25 Å", "O": "2 Ti at 2.06 Å (180° apart) and 4 Zr at 2.30 Å [OTi₂Zr₄ octahedron]"}, "lowest_mixture_of_other_formulas": [{"formula": "HfTi2O", "space_group": "Cmmm", "share_of_atoms": 0.4, "formation_energy_eV_per_atom": -1.554, "structure_is_by_analogy": true}, {"formula": "Zr3O", "space_group": "R-3c", "share_of_atoms": 0.373, "formation_energy_eV_per_atom": -1.52, "structure_is_from": "the Materials Project"}, {"formula": "HfZr2", "space_group": "P6/mmm", "share_of_atoms": 0.18, "formation_energy_eV_per_atom": -0.03, "structure_is_from": "OQMD"}, {"formula": "Hf6O", "space_group": "P-31c", "share_of_atoms": 0.047, "formation_energy_eV_per_atom": -0.865, "structure_is_by_analogy": true}], "energy_above_that_mixture_meV_per_atom": 76}, "structure": {"cell": {"a": 4.59, "c": 4.121}, "sites": [["Hf", "1a", 0, 0, 0], ["Zr", "2e", 0, 0.5, 0.5], ["Ti", "1c", 0.5, 0.5, 0], ["O", "1d", 0.5, 0.5, 0.5]], "relaxed_in": "r²SCAN", "before_relaxation": {"source": "a calculated one from the Alexandria database", "space_group": "P4/mmm", "cell": {"a": 4.611, "c": 4.139}, "sites": [["Hf", "1a", 0, 0, 0], ["Zr", "2e", 0, 0.5, 0.5], ["Ti", "1c", 0.5, 0.5, 0], ["O", "1d", 0.5, 0.5, 0.5]]}}, "notes_on_the_results": {"notes": ["Another state ties with parallel spins, which are shown by convention.", "The formation energy is relative to hcp Hf, ω-Zr (lower in r²SCAN than its usual form), ω-Ti (lower in r²SCAN than its usual form) and O₂ molecules.", "The magnetic order is undecided, since the lowest states are too close to rank with confidence. DFT often gives a metal weak moments that the real one lacks, so this one's may not be real.", "Its states at the Fermi level have no value with spin–orbit coupling, since the ground state and the further runs with it and without it don't all have the same net moment, which may or may not be the coupling's doing.", "The moments vanish in a run with spin–orbit coupling, so the magnetic order that is given may exist only without it."]}, "run_times": {"relaxation_and_ground_state": ["The learned potential PET-MAD, first guess at the structure, which DFT may not use (5 atoms): 16 s on 4 vCPUs (AMD EPYC).", "r²SCAN single point, 11 runs: from 5 s (5 atoms, 360 k-points, spin-polarised, light settings) to 33 s (5 atoms, 972 k-points, spin-polarised) on 4 vCPUs, summing to 2.7 min.", "r²SCAN single point (10 atoms, 192 k-points, spin-polarised, light settings): 10 s on 16 vCPUs (Intel Xeon).", "r²SCAN relaxation, 2 runs (5 atoms, 5 steps): 39 s (432 k-points, spin-polarised) and 44 s (972 k-points) on 4 vCPUs (Intel Xeon).", "r²SCAN single point with band energies (5 atoms, 972 k-points, bands at 229 k-points, spin-polarised): 12 s on 16 vCPUs (Intel Xeon).", "r²SCAN single point with density of states (5 atoms, 250 k-points, 2,000-point k-mesh for the density of states, spin-polarised): 33 s on 4 vCPUs (Intel Xeon).", "r²SCAN+SOC single point with density of states, 2 runs (5 atoms, 250 k-points, 2,000-point k-mesh for the density of states): 16 s each on 16 vCPUs.", "r²SCAN+SOC single point with density of states (5 atoms, 250 k-points, 2,000-point k-mesh for the density of states): 2.0 min on 16 vCPUs (Intel Xeon).", "Together these used 65 vCPU-minutes."]}}